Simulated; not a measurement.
{"formula": "CrB2", "space_group": "P6/mmm", "property": "magnetic ground state among collinear orders", "method": {"name": "r²SCAN", "program": "dft", "known_error": "On metals of V to Ni other than oxides and halides in our tests, it told rightly whether a magnet has a net moment or is an antiferromagnet in 82 of 96, made strong magnets' net moments 14% too large on average, and gave moments to 13 of 22 that have no magnetic order."}, "notes": ["The moments are spins alone, and a site's is that within a sphere whose radius is about 0.4 of its atom's shortest bond.", "r²SCAN can give a metal moments that are too large, or that the real one lacks, and can choose the wrong order."], "caution": "Some of these results are doubtful; see the notes after them.", "structure": {"cell": {"a": 2.964, "c": 3.082}, "sites": [["Cr", "1a", 0, 0, 0], ["B", "2d", "1/3", "2/3", 0.5]], "relaxed_in": "r²SCAN", "starting_structure": "a measured one from the Crystallography Open Database"}, "values": {"magnetic_order": "antiferromagnetic", "kind_of_order_is_decided_in_this_method": true, "net_moment_μB_per_formula_unit": 0.0, "site_moments_μB": {"Cr": [1.91, -1.91]}, "list_of_orders": [{"order": "the ground state's order (spins opposed in 2/3 of the Cr–Cr pairs at 2.98 Å, none at 3.06 Å and 2/3 at 5.16 Å)", "energy_meV_per_magnetic_atom": -19.8}, {"order": "spins opposed in 2/3 of the Cr–Cr pairs at 2.98 Å, none at 3.06 Å and 1/3 at 5.16 Å", "energy_meV_per_magnetic_atom": -14.2}, {"order": "parallel spins", "energy_meV_per_magnetic_atom": 0}, {"order": "spins opposed in none of the Cr–Cr pairs at 2.98 Å, all at 3.06 Å and none at 5.16 Å", "energy_meV_per_magnetic_atom": 7.0}]}, "measured": ["The measured magnetic order is antiferromagnetic, in a cycloidal pattern, by neutron scattering, at low temperature (quoted by Bauer et al., arXiv:1412.1629, 2014).", "The measured ordered moment of its Cr atoms is 0.5 μB, in a cycloidal order, by neutron scattering, on a very thin sample (quoted by Bauer et al., arXiv:1412.1629, 2014).", "A real order can be non-collinear, or repeat over a longer distance than any of the few arrangements that are calculated.", "An ordered moment that is measured by neutrons includes the orbital part, and in an antiferromagnet is lowered by zero-point fluctuations of the spins, while a calculated one is the spin within a sphere."], "ground_state": {"method": "r²SCAN", "program": "dft", "energy_above_hull_meV_per_atom": 0}, "notes_on_the_results": {"notes": ["By their coarse meshes of k-points, the list's energies can be several meV off.", "Spins are opposed in 2/3 of the Cr–Cr pairs at 2.96 Å and in none at 3.08 Å. The spins form alternating (100) layers, 2.6 Å apart.", "This is the lowest state found from 13 collinear starts. The list's distances and energies, per Cr, are from rougher runs with fewer k-points, on the structure relaxed from parallel spins. With the two compared states relaxed and with the full k-points, this state lies 28 meV per Cr below parallel spins. The list leaves out further states, from +19.2 up.", "By our own fit to the orders' energies, the couplings compete. So a non-collinear order, which this search leaves out, may be lower.", "In its magnetic order, a distortion strains the crystal by up to 0.5%, which is averaged out in the structure that is given."]}}